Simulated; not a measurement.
{"formula": "Ag2PdF6", "space_group": "P4_2/mnm", "property": "electric field gradients and quadrupole couplings", "method": {"name": "r²SCAN", "program": "our DFT code", "known_error": "In our tests on 74 crystals, 83 quadrupole couplings of various elements lay typically 10% from the measured ones, and within 25% four times in five, though small ones can be far off."}, "notes": ["The gradients are for atoms at rest. Vzz is the tensor's principal value of largest size. A site's number counts its element's sites in the structure's order.", "The remaining notes are on the crystal's structure and ground state.", "r²SCAN puts Cu's and Ag's filled d levels too high, so such a compound's gap is typically 1 to 2 eV too narrow, and can close."], "values": {"sites": {"Ag": {"Vzz_1e21_V_per_m2": -0.156, "asymmetry": 0.5, "Vzz_axis": "at right angles to c (towards a neighbouring F)"}, "Pd": {"Vzz_1e21_V_per_m2": null}, "F1": {"Vzz_1e21_V_per_m2": 20.8, "asymmetry": 0.28}, "F2": {"Vzz_1e21_V_per_m2": 19.4, "asymmetry": 0.35}}}, "structure": {"cell": {"a": 5.101, "c": 10.359}, "sites": [["Ag", "4e", 0, 0, 0.3374], ["Pd", "2a", 0, 0, 0], ["F", "4f", 0.2701, 0.2701, 0], ["F", "8j", 0.3173, 0.3173, 0.3606]], "relaxed_in": "r²SCAN", "starting_structure": "a calculated one from the Open Quantum Materials Database"}, "ground_state": {"method": "r²SCAN", "program": "our DFT code", "energy_above_hull_meV_per_atom": 0, "magnetic_order": "none"}, "notes_on_the_results": {"notes": ["In 10²¹ V/m², Vzz comes out as +1.97 (asymmetry 0.10) at Pd. That isn't given as a value, since it's what is left of large parts that cancel, on which our codes have disagreed.", "By Löwdin's projections, Ag's d orbitals hold 9.82 electrons, and dxy + dx²−y² − (dxz + dyz)/2 − dz² is +0.05, with z along the axis of Vzz. These counts move charge from anions to cations, so they compare only between sites with like neighbours, and to about 0.03 electron. A positive imbalance makes Vzz more positive, but uneven p orbitals, which aren't counted, often outweigh it.", "The remaining notes are on the crystal's structure and ground state.", "An estimate puts this formula's other structure higher. It rests on a stored DFT result in ABINIT's r²SCAN, shifted by a fit to the scale of our DFT code's r²SCAN. Only the shift depends on a structure that a learned potential relaxed."]}, "run_times": {"this_property": ["Our DFT code, r²SCAN single point with electric field gradients (18 atoms, 150 k-points): 18 s on 4 vCPUs (AMD EPYC).", "Our DFT code, r²SCAN single point (18 atoms, 150 k-points): 15 s on 4 vCPUs (AMD EPYC).", "Together these used 2.2 vCPU-minutes."]}}